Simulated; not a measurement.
{"formula": "NiNb3S6", "space_group": "P6_322", "property": "Bader charges", "method": {"name": "r²SCAN, with Bader's analysis of the density", "program": "our DFT code", "known_error": "In our tests on over 100 crystals, our DFT code's and VASP's mean charges of an element differed by 0.01 e in the median, and by about 0.3 e at most, in perchlorates, where our DFT code's match a calculation with all the electrons."}, "notes": ["A Bader charge is not an oxidation state: in a salt it's usually smaller, and in an alloy it also counts how the atoms share the space.", "Our own script averages the atoms' charges, and gives any maximum of the density on a bond between two like atoms of a non-metal or metalloid to those atoms.", "Electrons between the atoms, as in an electride, count as an atom's unless the density has a maximum there.", "The remaining notes are on the crystal's structure and ground state.", "Without a U, r²SCAN can turn an insulating sulfide or selenide with moments into a metal, as r²SCAN did GaV₄S₈ in our tests, though most such metals had no gap in HSE06 either.", "r²SCAN can give a metal moments that are too large, or that the real one lacks, and can choose the wrong order."], "values": {"mean_charges_e": {"Ni": 0.81, "Nb": 1.6, "S": -0.94}, "mean_basin_volumes_Å3": {"Ni": 10.2, "Nb": 13.0, "S": 20.9}}, "structure": {"cell": {"a": 5.801, "c": 11.974}, "sites": [["Ni", "2c", "1/3", "2/3", 0.25], ["Nb", "2a", 0, 0, 0], ["Nb", "4f", "1/3", "2/3", 0.5032], ["S", "12i", -0.0022, 0.3321, 0.6301]], "relaxed_in": "r²SCAN", "starting_structure": "a measured one from the Crystallography Open Database"}, "ground_state": {"method": "r²SCAN", "program": "our DFT code", "energy_above_hull_meV_per_atom": 0, "magnetic_order": "antiferromagnetic"}, "run_times": {"this_property": ["Our DFT code, r²SCAN single point with Bader charges (40 atoms, 250 k-points, spin-polarised): 4.7 min on 16 vCPUs (AMD EPYC)."]}}